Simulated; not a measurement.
{"formula": "Fe2VS3", "space_group": "P2_1/m", "property": "refractive index and optical absorption", "method": {"name": "r²SCAN+rVV10 by independent particles, moved to HSE06's gap, without excitons, local fields, phonons or spin–orbit coupling", "program": "dft", "known_error": "We have no test on magnets, and in our tests on 54 other crystals with direct gaps over 1.2 eV, it missed the refractive index measured below the gap by 3% on average."}, "notes": ["HSE06 can open a false gap in a magnetic chalcogenide, pnictide or intermetallic compound of V, Cr, Fe, Co or Ni that is really a metal, or make a real gap far too wide: in one of our tests three times the measured one.", "The onsets share the error of HSE06's gap. In our tests on 44 magnetic insulators of 3d metals, HSE06 missed the measured gap, mostly an edge of absorption, by 0.7 eV on average, and was usually too wide.", "The remaining notes are on the crystal's structure and ground state.", "r²SCAN's large moments can open a gap in a chalcogenide or pnictide of Fe, Co or Ni that is really a metal, as FeSe is, though a real gap may also be over twice as wide.", "r²SCAN+rVV10 can choose the wrong magnetic order, or give one to a crystal that really has none.", "r²SCAN puts the magnetic metals Cr, Fe and Co too low in energy beside many of their compounds, so this crystal's energy above the hull may be too high."], "caution": "Some of these results are doubtful; see the notes after them.", "structure": {"cell": {"a": 6.791, "b": 3.439, "c": 9.193, "beta": 97.53}, "sites": [["Fe", "2e", 0.063, 0.25, 0.4284], ["Fe", "2e", 0.6236, 0.25, 0.0847], ["V", "2e", 0.2306, 0.25, 0.7107], ["S", "2e", 0.5599, 0.25, 0.8334], ["S", "2e", 0.7172, 0.25, 0.4771], ["S", "2e", 0.9455, 0.25, 0.1781]], "relaxed_in": "r²SCAN+rVV10", "starting_structure": "a guess, made by putting other elements into a known structure and scaling its cell"}, "values": {"refractive_index_at_long_wavelengths": 3.61, "electronic_permittivity": 13.0, "refractive_index_at_589_nm": 3.71, "refractive_index_at_589_nm_by_polarisation": {"at 38° from c": 3.12, "at 46° from a": 3.62, "along b": 4.33}, "birefringence_at_long_wavelengths": 1.401, "birefringence_at_589_nm": 1.205, "abbe_number": null, "onset_of_direct_absorption_at_1_per_μm_eV": 0.91, "onset_above_band_gap_eV": 0.02, "onset_of_direct_absorption_at_10_per_μm_eV": 1.17, "direct_absorption_at_589_nm_per_μm": 34, "efficiency_of_an_ideal_solar_cell_0.5_μm_thick_by_direct_absorption_percent": 28.6}, "ground_state": {"method": "r²SCAN+rVV10", "program": "dft", "energy_above_hull_meV_per_atom": 78, "magnetic_order": "antiferromagnetic"}, "notes_on_the_results": {"notes": ["Every transition is moved up by 0.54 eV, which makes the least direct gap 0.89 eV, as in HSE06. That is also its band gap.", "The transition across r²SCAN+rVV10's least direct gap is weak: its Kane energy 2|p|²/m is 0.03 eV, as a mean over polarisations. The first transition at that point whose mean Kane energy is 1 eV or more lies 1.59 eV higher.", "Some polarisation reaches 1 per μm at 0.89 eV, and at 1.08 eV all of them do, a spread of 0.19 eV. The first polarisation lies at 19° from c and the last along b, 90° apart.", "Up to 8 eV, the mean ε₂, smoothed by 0.1 eV, has peaks of 11 at 1.6 eV, 11 at 2.2 eV and 8.5 at 4.1 eV.", "Light of 589 nm lies above the direct gap, so the index there is the real part of a complex one, which we haven't tested and which can change fast with the wavelength. The mean index doesn't rise from 656 nm to 486, where it is 3.71 and 3.21, so it has no Abbe number.", "Sunlight (AM1.5G) offers 52.1 mA/cm² above the band gap of 0.89 eV, of which a film 500 nm thick on a mirror, with no reflection at its front, absorbs 51.7. With only the radiative loss of a perfect absorber with that gap, a film's efficiency would be 28.6%. That is as uncertain as the absorption near the edge.", "The shift exceeds the gap that it corrects, so the strength of the absorption near the edge is uncertain. Where that absorption is strong, the index is uncertain too, even at long wavelengths. In a magnet one shift for all transitions is crude, and those within an ion's own shell, which colour many such crystals, are missing. Local fields would lower the index and the absorption most for light polarised perpendicular to its layers. In our tests on four layered semiconductors, that index less the one within the layers was 0.2 to 0.6 too high, so a large birefringence may be half the real one, and a small one many times too small or of the wrong sign."]}, "run_times": {"this_property": ["HSE06 single point with band energies, 2 runs (24 atoms, 18 k-points, bands at 10 k-points, spin-polarised): 80 s to 2.5 min each on 16 vCPUs (AMD EPYC).", "PBEsol+U single point (24 atoms, 10 k-points, spin-polarised): 2.8 min on 4 vCPUs (AMD EPYC).", "PBEsol+U search for the lowest filling of the orbitals (24 atoms, 10 k-points, spin-polarised, light settings): 4.5 min on 4 vCPUs (AMD EPYC).", "PBEsol+U single point (24 atoms, 10 k-points, spin-polarised): 18 s on 4 vCPUs (AMD EPYC).", "r²SCAN+rVV10 single point with independent-particle optics (24 atoms, 84 k-points, 42-point k-mesh for the optics, 271 bands, k·p interpolation between the k-points, spin-polarised): 90 s on 16 vCPUs (AMD EPYC).", "r²SCAN+rVV10 single point with independent-particle optics (24 atoms, 84 k-points, 1 k-point for the optics, 89 empty bands, spin-polarised): 58 s on 16 vCPUs (AMD EPYC).", "Together these used 2.2 vCPU-hours."]}}